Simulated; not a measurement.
{"formula": "KTlIn2Br4", "space_group": "P2/m", "property": "Bader charges", "method": {"name": "r²SCAN+rVV10, with Bader's analysis of the density", "program": "our DFT code", "known_error": "In our tests on over 100 crystals, our DFT code's and VASP's mean charges of an element differed by 0.01 e in the median, and by about 0.3 e at most, in perchlorates, where our DFT code's match a calculation with all the electrons."}, "notes": ["A Bader charge is not an oxidation state: in a salt it's usually smaller, and in an alloy it also counts how the atoms share the space.", "Our own script averages the atoms' charges, and gives any maximum of the density on a bond between two like atoms of a non-metal or metalloid to those atoms.", "The values leave out spin–orbit coupling.", "The remaining notes are on the crystal's structure and ground state.", "Without spin–orbit coupling, the gap in r²SCAN+rVV10 of a halide of Tl or Pb is typically about 10% too narrow.", "With spin–orbit coupling a gap in r²SCAN+rVV10 is usually too narrow, so it needn't be nearer the real one than the gap without."], "structure": {"cell": {"a": 8.059, "b": 4.629, "c": 8.055, "beta": 109.26}, "sites": [["K", "1a", 0, 0, 0], ["Tl", "1f", 0, 0.5, 0.5], ["In", "1e", 0.5, 0.5, 0], ["In", "1g", 0.5, 0, 0.5], ["Br", "2m", 0.2492, 0, 0.7541], ["Br", "2n", 0.2468, 0.5, 0.245]], "relaxed_in": "r²SCAN+rVV10", "starting_structure": "a calculated one from the Alexandria database"}, "values": {"mean_charges_e": {"K": 0.84, "Tl": 0.66, "In": 0.72, "Br": -0.73}, "mean_basin_volumes_Å3": {"K": 21.8, "Tl": 32.9, "In": 31.9, "Br": 41.3}}, "ground_state": {"method": "r²SCAN+rVV10", "program": "our DFT code", "energy_above_hull_meV_per_atom": 50, "magnetic_order": "none"}, "run_times": {"this_property": ["Our DFT code, r²SCAN+rVV10 single point with Bader charges (8 atoms, 128 k-points): 25 s on 4 vCPUs (Intel Xeon)."]}}